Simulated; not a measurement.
{"formula": "Co2Ge", "space_group": "P6_3/mmc", "property": "a calculation that gave no result", "of": {"calculation": "a slab", "settings": {"faces": 3, "most_electrons": 2100, "hybrid_electrons": 1200, "states": true, "thickness": 12, "hybrid": false}, "face": "(1 0 -1 1)", "cut": "1 of 3"}, "method": {"name": "a slab, for the crystal as relaxed in r²SCAN", "program": "dft"}, "notes": ["The remaining notes are on the crystal's structure and ground state.", "A real form can lie above another if it is made at high pressure or temperature. DFT can also misrank two forms, as r²SCAN puts rutile above anatase, and hcp Co above bcc.", "r²SCAN puts the magnetic metals Cr, Fe and Co too low in energy beside many of their compounds, so one that has been made can seem unstable, most of all where that element is among its competing phases.", "r²SCAN can give a metal moments that are too large, or that the real one lacks, and can choose the wrong order."], "caution": "The crystal's structure or ground state is in some doubt; see the notes after the results.", "structure": {"cell": {"a": 4.034, "c": 4.901}, "sites": [["Co", "2a", 0, 0, 0], ["Co", "2c", "1/3", "2/3", 0.25], ["Ge", "2d", "1/3", "2/3", 0.75]], "relaxed_in": "r²SCAN", "starting_structure": "a calculated one from the Materials Project"}, "ground_state": {"method": "r²SCAN", "program": "dft", "energy_above_hull_meV_per_atom": 138, "magnetic_order": "antiferromagnetic"}, "notes_on_the_results": {"notes": ["The slab of (1 0 -1 1) gave no values. A run needed more time or memory than it was given.", "The remaining notes are on the crystal's structure and ground state.", "Another structure of this formula, one from the Materials Project in space group Pnma, lies 56 meV per atom below the crystal.", "In its magnetic order, a distortion strains the crystal by up to 1.3% and shifts atoms by up to 0.09 Å, which is averaged out in the structure that is given."]}, "run_times": {"this_calculation": ["The learned potential PET-OMat, first guess at the structure, which DFT may not use (12 atoms): 9 s on 4 vCPUs (AMD EPYC).", "The learned potential PET-OMat, screening and relaxations of candidate slabs, 4 runs (at most 96 atoms): from 68 s (1 face) to 6.1 min (11 faces) on 16 vCPUs, summing to 11 min.", "r²SCAN relaxation in a fixed cell, with its SCF unconverged, 4 runs (84 atoms, 20 k-points, spin-polarised, cell with vacuum): 50 min to 2.0 h each on 32 vCPUs (AMD EPYC), summing to 5.7 h.", "r²SCAN relaxation in a fixed cell, with its SCF unconverged, 7 runs (spin-polarised, cell with vacuum): from 30 min (48 atoms, 30 k-points) to 4.6 h (72 atoms, 24 k-points) on 16 vCPUs (AMD EPYC), summing to 11 h.", "r²SCAN relaxation in a fixed cell, out of memory, 6 runs (spin-polarised, cell with vacuum): from 6 s (84 atoms, 20 k-points) to 9 s (48 atoms, 30 k-points) on 32 vCPUs (AMD EPYC), summing to 40 s.", "r²SCAN relaxation in a fixed cell, unfinished, 2 runs (72 atoms, 24 k-points, spin-polarised, cell with vacuum): 6.9 to 7.1 h each on 16 vCPUs (AMD EPYC).", "Together these used 583 vCPU-hours."]}}